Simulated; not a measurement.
{"formula": "Li2Mg2PdAuGa2", "space_group": "P-4m2", "property": "plasma frequency and Fermi velocity", "method": {"name": "r²SCAN", "program": "The DFT code and BoltzTraP2 26.3.1", "known_error": "In our tests on 28 metals, its plasma frequencies missed the measured ones by 13% in the median and were mostly too high, most of all in the magnets Fe and FeSn, at 1.7 and 2.6 times the measured."}, "notes": ["BoltzTraP2 interpolated the bands from 990 irreducible k-points. The sums over the Fermi surface are at 300 K, without spin–orbit coupling. The plasma frequency is Drude's, unscreened. All electrons are taken to have one mean free path λ, which isn't calculated. Correlations that make electrons heavier are left out."], "structure": {"cell": {"a": 4.433, "c": 6.299}, "sites": [["Li", "1a", 0, 0, 0], ["Li", "1c", 0.5, 0.5, 0.5], ["Mg", "2g", 0, 0.5, 0.2445], ["Pd", "1b", 0.5, 0.5, 0], ["Au", "1d", 0, 0, 0.5], ["Ga", "2g", 0, 0.5, 0.7623]], "relaxed_in": "r²SCAN", "starting_structure": "a calculated one from the Open Quantum Materials Database"}, "values": {"plasma_frequency_eV": 7.08, "rms_fermi_velocity_1e5_m_per_s": 10.6, "resistivity_times_mean_free_path_1e-16_ohm_m2": 10.7, "lowest_plasma_frequency_eV": 6.73, "highest_plasma_frequency_eV": 7.25, "resistivity_times_mean_free_path_along_best_axis_1e-16_ohm_m2": 10.1, "resistivity_times_mean_free_path_along_worst_axis_1e-16_ohm_m2": 11.9}, "ground_state": {"method": "r²SCAN", "program": "dft", "energy_above_hull_meV_per_atom": 7, "magnetic_order": "none"}, "notes_on_the_results": {"notes": ["The plasma frequency is 7.25 eV in the ab plane and 6.73 along c, with a root mean square of 7.08. On their own k-mesh, these sums have 0.26 states per eV and atom at the Fermi level.", "The resistivity times λ is 10.1 × 10⁻¹⁶ Ω m² in the ab plane and 11.9 along c, with a harmonic mean of 10.7."]}, "run_times": {"this_property": ["r²SCAN single point with band energies, 2 runs (8 atoms, 392 k-points): 31 s (bands at 72 k-points) and 34 s (bands at 168 k-points) on 4 vCPUs (AMD EPYC).", "r²SCAN single point with band energies, 5 runs (8 atoms, 392 k-points): from 16 s to 57 s (both of those: bands at 320 k-points) on 16 vCPUs (Intel Xeon), summing to 2.8 min.", "BoltzTraP2, band interpolation and Boltzmann transport, 4 runs (8 atoms): from 7 s (4 bands, 168 irreducible k-points) to 11 s (5 bands, 990 irreducible k-points) on 4 vCPUs (AMD EPYC), summing to 34 s.", "Together these used 51 vCPU-minutes."]}}